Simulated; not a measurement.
{"formula": "MgCoP4O12", "space_group": "C2/c", "property": "relaxed structure and formation energy", "method": {"name": "r²SCAN+U (U = 2.3 eV on Co)", "program": "dft", "known_error": "On oxides and halides with a U in our tests, it missed measured formation enthalpies by 0.03 eV per atom and volumes by 1% on average. Its competing phases and elements may have used any of our builds. Put on one zero, their energies agreed within 0.13 meV per atom in nine of ten, but about one magnetic run in fifty ended in another state."}, "notes": ["A learned potential took the relaxation's first steps, and DFT finished it. No distortion of lower symmetry was looked for, except any that an order of spins or orbitals brings, so the crystal may be unstable against one.", "The hull is built from a list of measured and predicted phases of these elements, in the same method. Most of those were relaxed by a learned potential and then loosely by DFT, which in a few left the potential's cell as it was.", "The energies of the metals with a U, and of O₂, F₂ and Cl₂, each have a shift that is fitted to measured formation enthalpies.", "A label such as P1 counts that element's sites, in the structure's order.", "The formation energy is relative to hcp Mg, Co's fitted energy, black P (measured enthalpies usually start from red P or else from white P, which lies higher) and O₂'s fitted energy.", "Our list of phases has no other structure of this formula, so none was compared.", "The relaxed crystal is itself among the listed phases, one from the Materials Project.", "In our tests on oxides, the gap in r²SCAN with a U missed measured ones by 0.5 eV on average, and was about as often too wide as too narrow.", "r²SCAN+U can choose the wrong magnetic order, or give one to a crystal that really has none."], "caution": "Some of these results are doubtful; see the notes after them.", "values": {"formation_energy_eV_per_atom": -2.465, "energy_above_hull_meV_per_atom": 0, "band_gap_eV": 3.83, "gap_is_direct": true, "least_direct_gap_eV": 3.83, "density_g_per_cm3": 3.11, "volume_Å3_per_atom": 11.84, "magnetic_order": "antiferromagnetic", "kind_of_order_is_decided_in_this_method": true, "net_moment_μB_per_formula_unit": 0.0, "dimensions_of_bonding": 3, "is_polar": false, "nearest_neighbours_Å": {"P–O": 1.47, "Mg–O": 2.0, "Co–O": 2.03}, "neighbours": {"Mg": "6 O (2 at 2.00, 2 at 2.11 and 2 at 2.14 Å) [MgO₆ octahedron, angles 80 to 95°]", "Co": "6 O (2 at 2.03 and 4 at 2.12 Å) [CoO₆ octahedron, angles 81 to 99°]", "P1 and P2": "4 O at 1.47 to 1.60 Å", "O1": "1 P at 1.47 Å and 1 Mg at 2.00 Å", "O2 and O5": "1 P at 1.51 Å, 1 Co at 2.12 Å and 1 Mg at 2.11 to 2.14 Å", "O3 and O4": "2 P at 1.59 to 1.60 Å (133 to 141° apart)", "O6": "1 P at 1.47 Å and 1 Co at 2.03 Å (P–O–Co 157°)"}, "shortest_distances_of_other_pairs_Å": {"Mg–Co": 3.23}, "lowest_mixture_of_other_formulas": [{"formula": "MgCo3P8O24", "space_group": "C2", "share_of_atoms": 0.667, "formation_energy_eV_per_atom": -2.348, "structure_is_by_analogy": true}, {"formula": "MgP2O6", "space_group": "C2/c", "share_of_atoms": 0.333, "formation_energy_eV_per_atom": -2.691, "structure_is_from": "the Materials Project"}], "energy_above_that_mixture_meV_per_atom": -3}, "structure": {"cell": {"a": 11.768, "b": 8.267, "c": 10.023, "beta": 119.01}, "sites": [["Mg", "4e", 0, 0.552, 0.25], ["Co", "4c", 0.25, 0.25, 0], ["P", "8f", 0.0093, 0.2389, 0.4778], ["P", "8f", 0.1972, 0.0097, 0.6958], ["O", "8f", 0.0292, 0.3803, 0.4033], ["O", "8f", 0.0465, 0.2608, 0.9158], ["O", "8f", 0.0766, 0.108, 0.1495], ["O", "8f", 0.1447, 0.146, 0.5664], ["O", "8f", 0.1995, 0.421, 0.8225], ["O", "8f", 0.2326, 0.0777, 0.8466]], "relaxed_in": "r²SCAN+U (U = 2.3 eV on Co)", "before_relaxation": {"source": "a calculated one from the Materials Project", "space_group": "C2/c", "cell": {"a": 11.926, "b": 8.386, "c": 10.071, "beta": 118.58}, "sites": [["Mg", "4e", 0, 0.5468, 0.25], ["Co", "4c", 0.25, 0.25, 0], ["P", "8f", 0.0068, 0.2386, 0.476], ["P", "8f", 0.1945, 0.0102, 0.6943], ["O", "8f", 0.029, 0.3776, 0.4019], ["O", "8f", 0.0495, 0.2647, 0.9178], ["O", "8f", 0.0761, 0.1088, 0.1501], ["O", "8f", 0.14, 0.1448, 0.5641], ["O", "8f", 0.2023, 0.4236, 0.825], ["O", "8f", 0.2286, 0.0783, 0.8446]]}}, "notes_on_the_results": {"notes": ["Through its 6 O, Mg shares edges with 2 Co, and corners with 6 P. Through its 6 O, Co shares edges with 2 Mg, and corners with 6 P. Through its 4 O, P1 shares corners with 2 Mg, 1 Co and 2 P (P–O–P 133 to 141°). Through its 4 O, P2 shares corners with 1 Mg, 2 Co and 2 P (P–O–P 133 to 141°).", "Occupations of the d shells' natural orbitals, out of 1 for each spin, with U = 2.3 eV on Co: Co, majority 1.00 × 4, 0.99 and minority 1.00, 0.99, 0.10, 0.09, 0.03.", "The electrons with a U may settle in several states, and this is the lowest that a search found in this cell.", "The band gap is direct, at the zone-boundary point k = (1, 0, 0). The conduction bands are as low at the zone-boundary point k = (0.5, 0.5, −0.5), to within 0.01 eV. Here k is in the reciprocal axes of the conventional cell."]}, "run_times": {"relaxation_and_ground_state": ["The learned potential PET-OMat, first guess at the structure, which DFT may not use (36 atoms): 13 s on 4 vCPUs (Intel Xeon).", "r²SCAN+U single point, 7 runs (36 atoms): from 16 s (30 k-points, light settings) to 92 s (100 k-points, spin-polarised) on 4 vCPUs, summing to 5.9 min.", "r²SCAN+U single point, 9 runs (spin-polarised): from 12 s (36 atoms, 30 k-points, light settings) to 52 s (36 atoms, 100 k-points) on 16 vCPUs (AMD EPYC), summing to 3.6 min.", "r²SCAN+U search for the lowest filling of the orbitals, 2 runs (36 atoms, 9 k-points, spin-polarised, light settings): 35 s to 5.2 min each on 4 vCPUs (Intel Xeon 6975P-C).", "r²SCAN+U relaxation (36 atoms, 30 k-points, spin-polarised, 6 steps): 60 s on 4 vCPUs (Intel Xeon 6975P-C).", "r²SCAN+U single point with band energies, 2 runs (36 atoms, 100 k-points, spin-polarised): 43 s (bands at 71 k-points) and 43 s (bands at 40 k-points) on 16 vCPUs (AMD EPYC).", "Together these used 2.2 vCPU-hours."]}}